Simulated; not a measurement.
{"formula": "C12H12Br2Cl2CuN2", "space_group": "P-1", "property": "refractive index and optical absorption", "method": {"name": "r²SCAN+rVV10 by independent particles, moved to HSE06's gap, without excitons, local fields, phonons or spin–orbit coupling", "program": "dft", "known_error": "We have no test on magnets, and in our tests on 54 other crystals with direct gaps over 1.2 eV, it missed the refractive index measured below the gap by 3% on average."}, "notes": ["In a magnet one shift for all transitions is crude, and those within an ion's own shell, which colour many such crystals, are missing. Local fields, which are strong in a molecule or a molecular ion, would lower the index most along its bonds, and can halve the birefringence.", "The onsets share the error of HSE06's gap. In our tests on 44 magnetic insulators of 3d metals, HSE06 missed the measured gap, mostly an edge of absorption, by 0.7 eV on average, and was usually too wide.", "Coordinates of k are in the reciprocal axes of the conventional cell.", "The remaining notes are on the crystal's structure and ground state.", "r²SCAN binds monovalent Cu in halides too weakly against divalent Cu and the metal, by 0.3 to 0.5 eV for each Cu atom in our tests against measurement. So it makes the real CuCl, CuBr and CuI unstable, and halides with less Cu too stable.", "Without a U, the gap in r²SCAN+rVV10 of a compound with moments on an open d shell can be several times too narrow.", "r²SCAN+rVV10 can choose the wrong magnetic order, or give one to a crystal that really has none."], "caution": "The crystal's structure or ground state is in some doubt; see the notes after the results.", "structure": {"cell": {"a": 6.153, "b": 7.253, "c": 9.417, "alpha": 104.35, "beta": 91.03, "gamma": 114.9}, "sites": [["N", "2i", 0.1213, 0.1429, 0.8458], ["H", "2i", 0.0785, 0.7192, 0.5704], ["H", "2i", 0.2787, 0.9633, 0.5427], ["H", "2i", 0.2801, 0.7285, 0.4368], ["H", "2i", 0.3239, 0.4544, 0.56], ["H", "2i", 0.3735, 0.507, 0.2379], ["H", "2i", 0.4791, 0.281, 0.9411], ["Cu", "1a", 0, 0, 0], ["C", "2i", 0.0369, 0.8794, 0.2627], ["C", "2i", 0.0237, 0.2278, 0.629], ["C", "2i", 0.162, 0.7968, 0.487], ["C", "2i", 0.2678, 0.3642, 0.6399], ["C", "2i", 0.3562, 0.2721, 0.8526], ["C", "2i", 0.4358, 0.3866, 0.7511], ["Br", "2i", 0.1009, 0.7172, 0.8756], ["Cl", "2i", 0.3336, 0.0521, 0.2615]], "relaxed_in": "r²SCAN+rVV10", "starting_structure": "a measured one from the Crystallography Open Database"}, "values": {"refractive_index_at_long_wavelengths": 1.82, "electronic_permittivity": 3.3, "refractive_index_at_589_nm": 1.87, "refractive_index_at_589_nm_by_polarisation": {"at 46° from b": 1.77, "at 34° from c": 1.89, "at 36° from a": 1.95}, "birefringence_at_long_wavelengths": 0.186, "birefringence_at_589_nm": 0.178, "abbe_number": 20, "onset_of_direct_absorption_at_1_per_μm_eV": 3.18, "onset_above_band_gap_eV": 0.3, "onset_of_direct_absorption_at_10_per_μm_eV": 3.98, "direct_absorption_at_589_nm_per_μm": 0, "efficiency_of_an_ideal_solar_cell_0.5_μm_thick_by_direct_absorption_percent": 1.7}, "ground_state": {"method": "r²SCAN+rVV10", "program": "dft", "energy_above_hull_meV_per_atom": 234, "magnetic_order": "ferromagnetic", "kind_of_order_is_decided_in_this_method": false}, "notes_on_the_results": {"notes": ["Every transition is moved up by 1.30 eV, which makes the least direct gap 3.18 eV, as in HSE06. The band gap in HSE06 is 2.88 eV, and without a phonon or the flip of a spin nothing is absorbed between the two.", "The transition across r²SCAN+rVV10's least direct gap, at a point near k = (0.19, −0.37, 0.02), is weak: its Kane energy 2|p|²/m is 0.02 eV, as a mean over polarisations. The first transition at that point whose mean Kane energy is 1 eV or more lies 2.30 eV higher.", "Some polarisation reaches 1 per μm at 3.18 eV, and each has done so by 3.36 eV. But they don't all reach it at once until 4.65 eV.", "Up to 10 eV, the mean ε₂, smoothed by 0.1 eV, has 5 peaks, of which the lowest in energy and the most prominent are 1.6 at 4.2 eV, 3.7 at 5.8 eV, 4.4 at 6.3 eV and 2.3 at 8.0 eV.", "Sunlight (AM1.5G) offers 2.6 mA/cm² above the band gap of 2.88 eV, of which a film 500 nm thick on a mirror, with no reflection at its front, absorbs 0.7 by direct transitions. With only the radiative loss of a perfect absorber with that gap, a film's efficiency would be 1.7%.", "The remaining notes are on the crystal's structure and ground state.", "The magnetic order is undecided, since the lowest states are too close to rank with confidence."]}, "run_times": {"this_property": ["HSE06 single point with band energies (31 atoms, 24 k-points, bands at 5 k-points, spin-polarised): 35 s on 16 vCPUs (AMD EPYC).", "r²SCAN+rVV10 single point with independent-particle optics (31 atoms, 120 k-points, 143 bands, k·p interpolation between the k-points, spin-polarised): 67 s on 16 vCPUs (AMD EPYC).", "r²SCAN+rVV10 single point with independent-particle optics (31 atoms, 120 k-points, 1 k-point for the optics, 43 empty bands, spin-polarised): 69 s on 16 vCPUs (AMD EPYC).", "Together these used 46 vCPU-minutes."]}}